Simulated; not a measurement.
{"material": "amorphous Sn₅₉Zn₄₁ oxide", "family": "amorphous oxide semiconductors", "design": {"base": "Sn", "second": "Zn", "second_percent": 41, "third": null, "third_percent": 0, "fourth": null, "fourth_percent": 0}, "nominal_atomic_percent": {"O": 61.39, "Sn": 22.78, "Zn": 15.83}, "method": "One cell of this glass, which learned potentials quenched from the melt and DFT then relaxed. One cell's values scatter about the glass's. Springs kept the hot anions from pairing. So fast a quench leaves more disorder than a real glass has, and the composition may really crystallise or unmix. VASP then calculated the cells in r²SCAN+rVV10 at one k-point, without spin. A learned potential proposes how the ions follow a strain or a field, and directions in which it slides are pinned. That can leave one cell's modulus a fifth too high. The moduli are Voigt's averages, an upper bound. Neighbours are counted within 1.32 times the cation's usual distance to its three nearest anions, and their means are over the cations. The mean bond length averages each kind of bond's median. The formation energy is from the elements' crystals and molecules, with no correction. The electrons' responses are plain r²SCAN's. The spectrum is of independent electrons on a finer mesh, with the empty bands raised by HSE06's shift. Tauc's line is fitted where α is 30,000 to 200,000 per cm, and no gap is given where it ends well below the cells' lowest transitions. The index is at 633 nm, from ε∞ in a finite field, with that spectrum's dispersion.", "check_against_measurements": {"summary": "Against measurements on dense films and bulk glasses of oxides and oxynitrides, this method's mean error, and its root-mean-square error in a change, were: density 1% low and 5% (45 cases); Young's modulus 18% low and 21% (29 cases); index 1% high and 3% (34 cases); dielectric constant κ 3% low and 37% (76 cases); Tauc gap 13% low and 23% (31 cases, and 1 with no value). Over amorphous materials of all sorts, they were 1% high and 2% for 50 bond lengths, and 1% high and 13% for 53 coordination numbers. No formation energy or thermal conductivity was compared.", "properties": {"density": {"bar": "met", "least_change_taken_as_resolved": "12%"}, "Young's modulus": {"bar": "missed, with an error in a change of 21% (23% among films), against a bar of 11% and 64% for predicting no change", "least_change_taken_as_resolved": "26%"}, "refractive index": {"bar": "missed, with an error in a change of 4.1% among films, against a bar of 3.5% and 19% for predicting no change", "least_change_taken_as_resolved": "7%"}, "dielectric constant κ": {"bar": "missed, with an error in a change of 37% (45% among films), against a bar of 15% and 90% for predicting no change", "least_change_taken_as_resolved": "57%"}, "mean bond length": {"bar": "missed, with an error in a change of 2.7% among films, against a bar of 2% and 22% for predicting no change", "least_change_taken_as_resolved": "4%"}, "mean coordination number": {"bar": "missed, with an error in a change of 13% (15% among films), against a bar of 10% and 69% for predicting no change", "least_change_taken_as_resolved": "17%"}}}, "atoms_in_the_cell": {"O": 62, "Sn": 23, "Zn": 16}, "density_g_per_cm3": 6.358, "youngs_modulus_gpa": 131.036, "mean_coordination": 5.359, "mean_bond_length_angstrom": 2.052, "formation_energy_ev_per_atom": -1.717, "static_dielectric_constant": 14.983, "bulk_modulus_gpa": 126.686, "shear_modulus_gpa": 49.35, "hse06_gap_between_levels_at_gamma_ev": 2.54, "failures": [], "structure_from_the_learned_potential": {"cubic_cell_side_angstrom": 10.778, "positions_angstrom": {"O": [[2.709, 2.116, 5.172], [10.674, 9.098, 5.506], [6.673, 0.263, 9.542], [4.584, 3.082, 2.763], [2.408, 5.131, 6.724], [0.032, 9.419, 8.351], [9.078, 5.95, 1.272], [7.671, 8.699, 8.306], [4.955, 3.322, 5.65], [3.253, 4.066, 8.829], [4.1, 5.563, 4.194], [10.331, 9.752, 2.085], [6.84, 1.693, 6.327], [5.224, 0.544, 4.144], [3.329, 0.387, 1.352], [2.411, 7.617, 5.002], [5.623, 10.238, 6.764], [1.447, 2.033, 8.122], [10.409, 3.587, 9.76], [8.059, 8.406, 2.643], [7.543, 3.174, 3.613], [3.113, 10.292, 6.123], [2.694, 4.529, 1.675], [8.454, 5.295, 9.125], [9.102, 1.371, 8.222], [2.062, 8.793, 0.339], [0.619, 7.02, 2.308], [1.373, 4.162, 4.256], [8.845, 1.572, 0.681], [2.515, 7.805, 8.085], [4.966, 8.57, 9.312], [0.866, 0.217, 3.981], [2.576, 9.351, 2.973], [10.537, 6.799, 7.101], [9.488, 5.318, 4.081], [4.649, 1.87, 7.768], [5.524, 9.306, 1.077], [0.522, 0.538, 10.747], [4.75, 7.488, 6.73], [10.009, 1.902, 5.227], [10.208, 3.686, 2.058], [5.813, 5.498, 8.226], [10.429, 4.137, 7.146], [6.532, 0.88, 1.624], [8.119, 7.153, 6.187], [8.449, 9.429, 0.298], [4.853, 5.059, 0.216], [1.283, 5.799, 9.595], [6.538, 5.742, 2.715], [4.233, 7.064, 1.992], [6.827, 7.103, 0.147], [7.954, 4.096, 6.595], [8.121, 0.211, 3.749], [6.955, 3.084, 9.063], [7.243, 3.854, 0.77], [4.645, 2.194, 10.647], [2.012, 2.712, 10.635], [10.216, 7.565, 10.381], [1.343, 1.879, 2.228], [5.558, 8.62, 3.86], [3.192, 10.579, 9.064], [8.342, 10.056, 6.211]], "Sn": [[10.748, 2.391, 0.611], [4.033, 9.238, 7.653], [6.647, 5.231, 10.098], [7.351, 0.301, 7.645], [9.284, 5.524, 6.022], [8.296, 4.56, 2.472], [8.867, 3.403, 8.34], [1.763, 9.466, 4.866], [1.097, 8.04, 9.477], [1.289, 4.089, 8.295], [8.379, 10.693, 1.823], [9.431, 8.545, 7.066], [6.239, 7.678, 2.13], [4.563, 1.221, 5.897], [9.675, 7.868, 1.536], [1.394, 10.477, 1.65], [3.21, 4.102, 5.141], [3.248, 1.854, 9.125], [3.251, 2.454, 1.42], [6.725, 1.979, 10.761], [6.771, 8.993, 10.111], [0.882, 2.214, 4.244], [4.62, 5.093, 2.273]], "Zn": [[4.367, 7.393, 4.798], [9.989, 5.603, 10.31], [6.583, 7.158, 7.351], [8.215, 2.55, 5.259], [9.718, 10.725, 4.819], [6.163, 1.981, 3.212], [3.94, 5.904, 7.866], [0.142, 0.589, 8.74], [3.874, 9.648, 10.69], [0.471, 5.209, 2.887], [1.552, 6.891, 6.487], [4.525, 10.139, 2.716], [2.412, 7.552, 2.086], [2.911, 4.987, 10.561], [5.951, 3.523, 7.312], [6.763, 9.908, 4.761]]}}, "structure_relaxed_by_dft": {"cubic_cell_side_angstrom": 10.759, "positions_angstrom": {"O": [[2.699, 2.104, 5.171], [10.646, 9.044, 5.492], [6.665, 0.251, 9.531], [4.564, 3.078, 2.767], [2.402, 5.12, 6.706], [0.044, 9.4, 8.323], [9.059, 5.944, 1.256], [7.675, 8.637, 8.301], [4.945, 3.319, 5.636], [3.245, 4.056, 8.821], [4.089, 5.557, 4.183], [10.322, 9.741, 2.085], [6.817, 1.7, 6.311], [5.199, 0.546, 4.142], [3.328, 0.391, 1.33], [2.402, 7.601, 4.974], [5.619, 10.218, 6.756], [1.452, 2.026, 8.085], [10.388, 3.579, 9.732], [8.057, 8.393, 2.651], [7.532, 3.171, 3.601], [3.102, 10.267, 6.118], [2.67, 4.536, 1.68], [8.435, 5.291, 9.102], [9.086, 1.371, 8.21], [2.061, 8.78, 0.335], [0.618, 7.013, 2.31], [1.369, 4.151, 4.245], [8.828, 1.56, 0.689], [2.527, 7.772, 8.066], [4.964, 8.539, 9.295], [0.833, 0.217, 4.01], [2.569, 9.355, 2.969], [10.512, 6.773, 7.111], [9.476, 5.321, 4.061], [4.647, 1.866, 7.762], [5.532, 9.293, 1.076], [0.518, 0.528, 10.71], [4.752, 7.478, 6.71], [9.992, 1.915, 5.245], [10.192, 3.672, 2.046], [5.791, 5.484, 8.219], [10.414, 4.127, 7.119], [6.512, 0.87, 1.631], [8.104, 7.137, 6.15], [8.443, 9.411, 0.3], [4.835, 5.048, 0.219], [1.284, 5.798, 9.577], [6.529, 5.729, 2.707], [4.232, 7.06, 1.984], [6.813, 7.085, 0.155], [7.927, 4.098, 6.581], [8.105, 0.22, 3.759], [6.945, 3.065, 9.048], [7.23, 3.844, 0.772], [4.637, 2.196, 10.634], [1.993, 2.703, 10.618], [10.2, 7.565, 10.358], [1.334, 1.858, 2.231], [5.553, 8.611, 3.858], [3.19, 10.556, 9.045], [8.334, 10.051, 6.222]], "Sn": [[10.722, 2.379, 0.597], [4.034, 9.217, 7.639], [6.633, 5.222, 10.086], [7.331, 0.323, 7.635], [9.268, 5.512, 6.002], [8.292, 4.557, 2.468], [8.849, 3.4, 8.317], [1.751, 9.45, 4.863], [1.102, 8.027, 9.453], [1.287, 4.084, 8.275], [8.362, 10.666, 1.835], [9.408, 8.52, 7.056], [6.236, 7.669, 2.139], [4.547, 1.224, 5.892], [9.661, 7.856, 1.529], [1.399, 10.453, 1.622], [3.204, 4.096, 5.13], [3.24, 1.85, 9.111], [3.236, 2.455, 1.416], [6.712, 1.97, 10.751], [6.77, 8.964, 10.091], [0.879, 2.207, 4.247], [4.609, 5.09, 2.272]], "Zn": [[4.364, 7.384, 4.787], [9.973, 5.601, 10.278], [6.581, 7.13, 7.342], [8.196, 2.54, 5.244], [9.699, 10.706, 4.834], [6.154, 1.975, 3.22], [3.919, 5.928, 7.858], [0.145, 0.586, 8.698], [3.883, 9.62, 10.674], [0.505, 5.189, 2.849], [1.536, 6.871, 6.455], [4.518, 10.133, 2.707], [2.414, 7.543, 2.097], [2.901, 5.014, 10.542], [5.935, 3.548, 7.293], [6.74, 9.895, 4.775]]}}, "run_times": ["melt and quench on the learned potential PET-MAD-S 1.6 (with VASP's single points, to correct its pressure), 6 runs (101 atoms): 2,566 to 8,201 s each on 16 vCPUs (AMD EPYC, Intel Xeon).", "r²SCAN+rVV10 relaxation in VASP, 6 runs (101 atoms): 639 to 5,220 s each on 16 vCPUs (AMD EPYC, Intel Xeon).", "r²SCAN response to a field in VASP, 4 runs (101 atoms): 1,847 to 2,637 s each on 16 vCPUs (AMD EPYC).", "r²SCAN+rVV10 force constants in VASP, 4 runs (101 atoms): 1,510 to 3,048 s each on 16 vCPUs (AMD EPYC).", "r²SCAN+rVV10 elastic constants in VASP, 6 runs (101 atoms): 2,369 to 3,392 s each on 16 vCPUs (AMD EPYC, Intel Xeon).", "HSE06 levels in VASP, 4 runs (101 atoms): 202 to 362 s each on 16 vCPUs (AMD EPYC, Intel Xeon).", "r²SCAN optical spectrum in VASP, 4 runs (101 atoms): 1,348 to 2,323 s each on 16 vCPUs (AMD EPYC, Intel Xeon)."]}